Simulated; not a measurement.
{"formula": "Rb2Li14Pb3O14", "space_group": "Immm", "property": "Seebeck coefficient against doping and temperature", "of": {"carriers": "electrons"}, "method": {"name": "Boltzmann equation at a constant relaxation time, on r²SCAN's bands with spin–orbit coupling", "program": "The DFT code and BoltzTraP2 26.3.1", "known_error": "In our only tests with gaps over 1 eV in r²SCAN, on three oxides and TiCoSb, whose gaps reach 2.2 eV, it fell short of all 14 measured coefficients, typically by a third."}, "notes": ["BoltzTraP2 interpolated the bands from 120 k-points that symmetry leaves distinct, and misses further points near the edges by about 3 meV.", "Each mass is that of one parabolic band with as many electrons and the same conductivity or Seebeck coefficient.", "The values without an axis are for grains of all orientations side by side.", "While one sign of carrier conducts, the coefficient depends on how the relaxation time changes with energy, and not on its length. The second set of values has scattering in proportion to the density of states, which in doped crystals missed measurements by more, nearly always falling short, and sometimes had the wrong sign.", "The highest power factor is sought among the dopings of 10¹⁷ to 10²¹ per cm³ that give the coefficient the carriers' own sign, and leave the Fermi level within 0.5 eV of the gap.", "Doping only moves the Fermi level in the static crystal's bands, which is crude at 10²¹ per cm³. Phonon drag and polarons are left out, and whether the crystal can be so doped or so heated isn't calculated.", "The remaining notes are on the crystal's structure and ground state.", "The gap in r²SCAN is typically 20 to 30% too narrow, by our tests."], "structure": {"cell": {"a": 7.27, "b": 7.958, "c": 12.837}, "sites": [["Rb", "4e", 0.2671, 0, 0], ["Li", "4g", 0, 0.3421, 0], ["Li", "8l", 0, 0.3547, 0.2688], ["Li", "16o", 0.2273, 0.344, 0.1345], ["Pb", "2c", 0.5, 0.5, 0], ["Pb", "4i", 0, 0, 0.228], ["O", "4f", 0.2048, 0.5, 0], ["O", "8l", 0, 0.187, 0.3728], ["O", "8l", 0, 0.2184, 0.1289], ["O", "8m", 0.2915, 0, 0.2497]], "relaxed_in": "r²SCAN", "starting_structure": "a calculated one from the Materials Project"}, "values": {"net_doping_per_cm3": [1e+18, 1e+19, 1e+20, 1e+21], "seebeck_coefficient_microvolt_per_K": {"300 K": [-425, -233, -81, -20], "600 K": [-518, -322, -145, -39], "900 K": [-574, -377, -191, -54]}, "seebeck_coefficient_with_scattering_by_density_of_states_microvolt_per_K": {"300 K": [-372, -184, -48, 7], "600 K": [-462, -266, -94, 7], "900 K": [-513, -316, -132, 1]}, "seebeck_coefficient_by_axis_microvolt_per_K": {"a": {"300 K": [-427, -235, -84, -26], "600 K": [-522, -326, -150, -50], "900 K": [-582, -385, -199, -69]}, "b": {"300 K": [-424, -232, -79, -8], "600 K": [-514, -318, -140, -14], "900 K": [-566, -368, -180, -22]}, "c": {"300 K": [-424, -232, -80, -21], "600 K": [-516, -320, -142, -37], "900 K": [-571, -374, -188, -49]}}, "conductivity_over_relaxation_time_1e18_per_ohm_m_s": {"300 K": [0.047, 0.46, 4.2, 27], "600 K": [0.043, 0.43, 4.0, 26], "900 K": [0.039, 0.39, 3.7, 24]}, "conductivity_over_relaxation_time_by_axis_1e18_per_ohm_m_s": {"a": {"300 K": [0.062, 0.61, 5.8, 42], "600 K": [0.058, 0.58, 5.5, 41], "900 K": [0.054, 0.54, 5.2, 39]}, "b": {"300 K": [0.04, 0.4, 3.6, 19], "600 K": [0.037, 0.36, 3.3, 17], "900 K": [0.032, 0.32, 3.0, 15]}, "c": {"300 K": [0.038, 0.37, 3.4, 20], "600 K": [0.035, 0.34, 3.2, 20], "900 K": [0.031, 0.31, 2.9, 18]}}, "fermi_level_above_the_conduction_band_bottom_eV": {"300 K": [-0.06, 0.0, 0.12, 0.46], "600 K": [-0.18, -0.06, 0.1, 0.44], "900 K": [-0.33, -0.15, 0.06, 0.43]}, "conductivity_mass_in_electron_masses": {"300 K": [0.6, 0.61, 0.66, 1.0], "600 K": [0.65, 0.66, 0.7, 1.1], "900 K": [0.72, 0.72, 0.76, 1.2]}, "seebeck_mass_in_electron_masses": {"300 K": [0.59, 0.59, 0.61, 0.68], "600 K": [0.61, 0.61, 0.62, 0.64], "900 K": [0.62, 0.63, 0.64, 0.61]}, "highest_power_factor_over_relaxation_time_1e10_W_per_m_K2_s": {"300 K": 3.1, "600 K": 8.4, "900 K": 14}, "doping_at_that_power_factor_per_cm3": {"300 K": 4e+19, "600 K": 1e+20, "900 K": 2e+20}, "seebeck_coefficient_at_that_power_factor_microvolt_per_K": {"300 K": -133, "600 K": -137, "900 K": -148}, "gap_of_these_bands_eV": 2.57}, "ground_state": {"method": "r²SCAN", "program": "dft", "energy_above_hull_meV_per_atom": 0, "magnetic_order": "none"}, "notes_on_the_results": {"notes": ["The bands have a gap of 2.57 eV, against a gap of 2.55 eV without spin–orbit coupling.", "Within 0.3 eV of their bottom, the conduction bands have minima at Γ (one valley)."]}, "run_times": {"this_property": ["r²SCAN+SOC single point with band energies, 3 runs (33 atoms, 32 k-points): from 33 s (bands at 18 k-points) to 2.1 min (bands at 115 k-points) on 16 vCPUs (Intel Xeon), summing to 3.9 min.", "BoltzTraP2, band interpolation and Boltzmann transport (33 atoms, 25 bands, 120 irreducible k-points): 6 s on 4 vCPUs (Intel Xeon).", "BoltzTraP2, band interpolation and search for valleys (33 atoms, 25 bands, 120 irreducible k-points): 2 s on 4 vCPUs (Intel Xeon).", "Together these used 62 vCPU-minutes."]}}